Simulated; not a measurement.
{"property": "hyperfine couplings of a paramagnetic defect, as ESR and ENDOR would see them", "host": "cubic BN", "formula": "BN", "defect": "C on a site of B next to C on a site of B", "symbol": "C_B–C_B", "charge": 1, "spin_S": "1/2", "method": "Every coupling is calculated by DFT, and not measured, in the plane-wave PAW program VASP 6.6.1 (a patched build), with the tensors as in Szász, Hornos, Marsman and Gali (Phys. Rev. B 88, 075202). Each is under its method's name: the screened hybrid HSE06; DD-PBE0, an unscreened hybrid with a share of 1/ε∞ = 0.224 of exact exchange (with ε∞ from r²SCAN in our DFT code); the meta-GGA r²SCAN; or the GGA PBEsol. With less exact exchange a trapped carrier tends to spread further. The cell has 216 sites, on r²SCAN's lattice from our DFT code, with the Γ point alone, a cutoff of 400 eV and the PAW files B, C and N. The starting structure and the spin came from an earlier search over sites, shapes and spins, in r²SCAN and HSE06 in our DFT code. HSE06 relaxed it at that spin, aiming at forces under 0.05 eV/Å. Each method was then made self-consistent at that one structure and spin, from HSE06's orbitals. The contact term includes VASP's perturbative term for the core's polarisation at B, C and N, which VASP finds with a GGA's potential in every method. The calculation is scalar-relativistic, with no spin–orbit coupling, and so has no g shift and no orbital term. It has no vibrations either. Nuclear spins, moments and abundances are from EasySpin's table, after Stone (IAEA INDC(NDS)-0658 and 0650).", "lab_check": "For nuclei other than transition-metal guests' own, the method passed its check against 73 measured couplings of 45 centres: HSE06's median error in a coupling's size was 7%, with 65 within 30%. DD-PBE0's was 7%, r²SCAN's 10% and PBEsol's 19%. HSE06's median error in 16 measured quadrupole couplings' sizes was 8%, and 58 of 71 centres had the point group of their source's model. Signs weren't checked, and many of the measured values were read from abstracts or from others' tables. Another 8 measured centres have no finished calculation.", "known_error": "In tests in HSE06 on a few centres, the largest coupling of the atom with the most spin changed by up to 7% in a cell twice as large (5 centres, in SiC, AlN, Si₃N₄ and HfO₂), by up to 3% with a higher cutoff and finer grids (9 centres), and by under 1% when relaxed further (10). In the first two of those tests, weaker couplings changed by up to 11% and 6%. All of those were at the Γ point. For five more centres in smaller cells of InGaZnO₄, In₂O₃ and ZnO, three of them at a mean-value point, the higher cutoff and finer grids changed none by over 4%. In narrower gaps the spin reaches further, and the errors are larger: for Se⁺ in Si, in PBEsol, 512 sites on a mesh changed the nearest Si's coupling by about 20%, and a weaker one by over a factor of two. Each PAW file was tested on a few small radicals or free ions, against all-electron X2C in PySCF in the same functional, with the coupling's operator by our own code. Each isotope below has VASP's error in a for the worst test with s-like spin, and for the worst with pure p or d spin, whose a comes from polarisation alone, where there was such a test. Those errors are percentages of the all-electron HSE06 value, and a positive one lies on the side away from zero. With p or d spin, much of r²SCAN's and PBEsol's difference from HSE06 in a is this error in the core's treatment, so b and the atoms' spins compare the functionals more fairly. The field gradients weren't tested in that way. Quadrupole couplings of B, Zn, Ga, Ge and In may be somewhat off. Searching 61 defects again, with three times the random moves, found a lower state at 7 of their 183 stable charges (4%).", "definitions": "Couplings are for H = S·A·I, with the state's whole spin S, and include the sign of the isotope's magnetic moment. The isotropic part a is the contact term. The axial part b is half of the dipolar principal value of largest size, so an axial tensor has a + 2b along its axis and a − b across it. At g = 2, 28.0 MHz splits a line by 1 mT. Vzz is the electric field gradient's principal value of largest size, and η is |Vxx − Vyy|/|Vzz|. In the methods other than HSE06, b and Vzz are from the principal values whose axes lie nearest to HSE06's. An atom's spin is the net spin, in electrons, of all the space that is nearer to it than to any other atom, so a vacancy's is shared among its neighbours. The parts by angular momentum are those within its PAW sphere, which misses much of a diffuse orbital and can take in some of a neighbour's. Places are in Å from the defect's middle. They and the axes are in the Cartesian frame of the primitive cell below. A small v is a vacancy.", "structure_in_HSE06": {"in_words": "One C lies 0.32 Å from a 4-fold site of B, with 3 N at 1.45 Å. One C lies on a 4-fold site of B, with 4 N at 1.42 to 1.52 Å. Those two atoms are 2.85 Å apart.", "atoms_as_element_x_y_z_spin": ["C 1.00 1.00 -0.12 0.61", "C -1.00 -1.00 0.12 0.00", "N -0.23 -0.23 1.03 0.16", "N 1.73 1.73 0.90 0.01", "N 1.73 -0.02 -0.85 0.01", "N -0.02 1.73 -0.85 0.01", "N -1.90 -1.90 0.94 0.01", "N -0.12 -1.85 -0.79 0.00", "N -1.85 -0.12 -0.79 0.00"]}, "spin_on_all_atoms_by_element": {"HSE06": {"B": 0.15, "C": 0.61, "N": 0.23}, "DD-PBE0": {"B": 0.15, "C": 0.61, "N": 0.24}, "r²SCAN": {"B": 0.16, "C": 0.62, "N": 0.22}, "PBEsol": {"B": 0.2, "C": 0.53, "N": 0.27}}, "isotopes": {"¹³C": {"I": "1/2", "γ/2π_MHz/T": 10.708, "natural_abundance_percent": 1.07, "tests_on_radicals": {"with s-like spin": {"all_electron_a_in_HSE06_MHz": 288, "VASP's_error_percent": {"HSE06": 1, "r²SCAN": 9, "PBEsol": 5}}, "with pure p spin": {"all_electron_a_in_HSE06_MHz": 83.2, "VASP's_error_percent": {"HSE06": 5, "r²SCAN": 40, "PBEsol": 19}}, "VASP's_error_in_b_in_HSE06_percent": 3}}, "¹⁴N": {"I": "1", "γ/2π_MHz/T": 3.078, "Q_barn": 0.02044, "natural_abundance_percent": 99.632, "tests_on_radicals": {"with s-like spin": {"all_electron_a_in_HSE06_MHz": 127, "VASP's_error_percent": {"HSE06": 2, "r²SCAN": 13, "PBEsol": 5}}, "with pure p spin": {"all_electron_a_in_HSE06_MHz": 26.2, "VASP's_error_percent": {"HSE06": 6, "r²SCAN": 67, "PBEsol": 22}}, "VASP's_error_in_b_in_HSE06_percent": 3}}, "¹¹B": {"I": "3/2", "γ/2π_MHz/T": 13.663, "Q_barn": 0.04059, "natural_abundance_percent": 80.1, "tests_on_radicals": {"with s-like spin": {"all_electron_a_in_HSE06_MHz": 375, "VASP's_error_percent": {"HSE06": 1, "r²SCAN": 2, "PBEsol": 4}}, "with pure p spin": {"all_electron_a_in_HSE06_MHz": -22.0, "VASP's_error_percent": {"HSE06": 99, "r²SCAN": -81, "PBEsol": 5}}, "VASP's_error_in_b_in_HSE06_percent": 2}}}, "about_the_shells": "No symmetry was imposed on the runs. The approximate point group has those of the crystal's operations that keep the nearby atoms within 0.07 Å (0.2 Å in a flexible network, if its bonds match), and the main spins and their couplings within 15%, in HSE06 or on a mesh if one was run. Spins and tensors are averaged over it, since the supercell and its k-point often have less symmetry than the defect. Where they split like nuclei by more than that, the group found is too low. A shell is the nuclei of one element that lie about as far from the defect's middle and whose principal values match within about 5% of the largest, by symmetry or by chance. Its values are their mean, and its place, neighbours and axis are those of one of them. Only the defect's own atoms, those with the most spin and the most strongly coupled are given, and none that lies nearly as close to the defect's image in the next cell. The values are for one frozen structure, whose spin can be gathered on fewer atoms than ESR finds. A real centre that hops or tunnels between like distortions shows their average, and one on another of the host's sites may differ.", "approximate_point_group": "Cs", "shells": [{"nucleus": "¹³C", "count": 1, "role": "the defect's own and the one with the most spin in HSE06", "place_Å": "1.00 1.00 -0.12", "neighbours": "3 N at 1.45 Å", "spin_on_each_atom": {"HSE06": 0.609, "DD-PBE0": 0.605, "r²SCAN": 0.613, "PBEsol": 0.518}, "spin_in_its_sphere_in_HSE06": {"s": 0.043, "p": 0.41}, "isotropic_a_MHz": {"HSE06": 220, "DD-PBE0": 215, "r²SCAN": 258, "PBEsol": 147}, "core's_part_of_a_in_HSE06_MHz": -95.2, "axial_b_MHz": {"HSE06": 78.3, "DD-PBE0": 77.9, "r²SCAN": 81.7, "PBEsol": 66.9}, "principal_values_in_HSE06_MHz": [377, 142, 142], "axis_of_b_in_HSE06": "-0.58 -0.58 0.58"}, {"nucleus": "¹³C", "count": 1, "role": "the defect's own", "place_Å": "-1.00 -1.00 0.12", "from_the_nearest_atom_with_the_most_spin_Å": 2.85, "neighbours": "4 N at 1.42 to 1.52 Å", "spin_on_each_atom": {"HSE06": 0.005, "DD-PBE0": 0.005, "r²SCAN": 0.006, "PBEsol": 0.009}, "spin_in_its_sphere_in_HSE06": {"s": -0.001, "p": -0.001}, "isotropic_a_MHz": {"HSE06": -8.13, "DD-PBE0": -7.96, "r²SCAN": -7.84, "PBEsol": -5.92}, "core's_part_of_a_in_HSE06_MHz": -0.07, "axial_b_MHz": {"HSE06": -0.9, "DD-PBE0": -0.91, "r²SCAN": -1.0, "PBEsol": -1.02}, "principal_values_in_HSE06_MHz": [-9.92, -7.75, -6.7], "axis_of_b_in_HSE06": "-0.71 0.71 0.00"}, {"nucleus": "¹⁴N", "count": 1, "place_Å": "-0.23 -0.23 1.03", "from_the_nearest_atom_with_the_most_spin_Å": 2.09, "neighbours": "1 C at 1.42 Å and 2 B at 1.53 Å", "spin_on_each_atom": {"HSE06": 0.158, "DD-PBE0": 0.158, "r²SCAN": 0.149, "PBEsol": 0.153}, "spin_in_its_sphere_in_HSE06": {"s": 0.023, "p": 0.11}, "isotropic_a_MHz": {"HSE06": 70.1, "DD-PBE0": 69.5, "r²SCAN": 70.9, "PBEsol": 65.6}, "core's_part_of_a_in_HSE06_MHz": -8.0, "axial_b_MHz": {"HSE06": 9.06, "DD-PBE0": 9.05, "r²SCAN": 8.71, "PBEsol": 8.34}, "principal_values_in_HSE06_MHz": [88.2, 61.1, 60.9], "axis_of_b_in_HSE06": "-0.58 -0.58 0.58", "quadrupole_coupling_eQVzz/h_MHz": {"HSE06": 3.46, "DD-PBE0": 3.45, "r²SCAN": 3.5, "PBEsol": 3.07}, "η_in_HSE06": 0.96}, {"nucleus": "¹¹B", "count": 1, "place_Å": "2.66 2.66 0.04", "from_the_nearest_atom_with_the_most_spin_Å": 2.34, "neighbours": "4 N at 1.55 to 1.57 Å", "spin_on_each_atom": {"HSE06": 0.022, "DD-PBE0": 0.022, "r²SCAN": 0.022, "PBEsol": 0.023}, "spin_in_its_sphere_in_HSE06": {"s": 0.004, "p": 0.009}, "isotropic_a_MHz": {"HSE06": 22.4, "DD-PBE0": 22.3, "r²SCAN": 24.4, "PBEsol": 20.4}, "core's_part_of_a_in_HSE06_MHz": -1.06, "axial_b_MHz": {"HSE06": 1.8, "DD-PBE0": 1.8, "r²SCAN": 1.82, "PBEsol": 1.56}, "principal_values_in_HSE06_MHz": [26.0, 21.3, 19.8], "axis_of_b_in_HSE06": "0.59 0.59 -0.55", "quadrupole_coupling_eQVzz/h_MHz": {"HSE06": 0.34, "DD-PBE0": 0.34, "r²SCAN": 0.35, "PBEsol": 0.36}, "η_in_HSE06": 0.53}, {"nucleus": "¹¹B", "count": 2, "place_Å": "2.66 0.84 -1.77", "from_the_nearest_atom_with_the_most_spin_Å": 2.35, "neighbours": "4 N at 1.55 to 1.57 Å", "spin_on_each_atom": {"HSE06": 0.02, "DD-PBE0": 0.02, "r²SCAN": 0.019, "PBEsol": 0.021}, "spin_in_its_sphere_in_HSE06": {"s": 0.004, "p": 0.007}, "isotropic_a_MHz": {"HSE06": 19.1, "DD-PBE0": 19.0, "r²SCAN": 20.8, "PBEsol": 17.3}, "core's_part_of_a_in_HSE06_MHz": -0.8, "axial_b_MHz": {"HSE06": 1.56, "DD-PBE0": 1.56, "r²SCAN": 1.56, "PBEsol": 1.31}, "principal_values_in_HSE06_MHz": [22.2, 18.3, 16.7], "axis_of_b_in_HSE06": "0.62 0.50 -0.60", "quadrupole_coupling_eQVzz/h_MHz": {"HSE06": 0.4, "DD-PBE0": 0.4, "r²SCAN": 0.41, "PBEsol": 0.41}, "η_in_HSE06": 0.39}, {"nucleus": "¹¹B", "count": 2, "place_Å": "2.61 0.80 1.86", "from_the_nearest_atom_with_the_most_spin_Å": 2.56, "neighbours": "4 N at 1.55 to 1.60 Å", "spin_on_each_atom": {"HSE06": 0.009, "DD-PBE0": 0.009, "r²SCAN": 0.009, "PBEsol": 0.01}, "spin_in_its_sphere_in_HSE06": {"s": 0.001, "p": 0.005}, "isotropic_a_MHz": {"HSE06": 5.39, "DD-PBE0": 5.38, "r²SCAN": 6.58, "PBEsol": 4.77}, "core's_part_of_a_in_HSE06_MHz": -0.75, "axial_b_MHz": {"HSE06": 1.23, "DD-PBE0": 1.23, "r²SCAN": 1.25, "PBEsol": 1.12}, "principal_values_in_HSE06_MHz": [7.85, 4.54, 3.78], "axis_of_b_in_HSE06": "0.79 -0.31 0.53", "quadrupole_coupling_eQVzz/h_MHz": {"HSE06": 0.51, "DD-PBE0": 0.51, "r²SCAN": 0.52, "PBEsol": 0.5}, "η_in_HSE06": 0.19}, {"nucleus": "¹⁴N", "count": 1, "place_Å": "1.73 1.73 0.90", "from_the_nearest_atom_with_the_most_spin_Å": 1.45, "neighbours": "1 C at 1.45 Å and 3 B at 1.57 to 1.60 Å", "spin_on_each_atom": {"HSE06": 0.009, "DD-PBE0": 0.009, "r²SCAN": 0.006, "PBEsol": 0.016}, "spin_in_its_sphere_in_HSE06": {"s": -0.002, "p": -0.008}, "isotropic_a_MHz": {"HSE06": -5.91, "DD-PBE0": -5.78, "r²SCAN": -4.31, "PBEsol": -4.02}, "core's_part_of_a_in_HSE06_MHz": 0.38, "axial_b_MHz": {"HSE06": 1.3, "DD-PBE0": 1.29, "r²SCAN": 1.28, "PBEsol": 1.17}, "principal_values_in_HSE06_MHz": [-7.56, -6.86, -3.3], "axis_of_b_in_HSE06": "-0.57 -0.57 0.59", "quadrupole_coupling_eQVzz/h_MHz": {"HSE06": 2.41, "DD-PBE0": 2.41, "r²SCAN": 2.48, "PBEsol": 2.29}, "η_in_HSE06": 0.1}, {"nucleus": "¹¹B", "count": 2, "place_Å": "-0.96 0.80 -1.73", "from_the_nearest_atom_with_the_most_spin_Å": 2.55, "neighbours": "4 N at 1.54 to 1.60 Å", "spin_on_each_atom": {"HSE06": 0.009, "DD-PBE0": 0.009, "r²SCAN": 0.009, "PBEsol": 0.01}, "spin_in_its_sphere_in_HSE06": {"s": 0.001, "p": 0.005}, "isotropic_a_MHz": {"HSE06": 5.12, "DD-PBE0": 5.1, "r²SCAN": 6.27, "PBEsol": 4.38}, "core's_part_of_a_in_HSE06_MHz": -0.75, "axial_b_MHz": {"HSE06": 1.21, "DD-PBE0": 1.2, "r²SCAN": 1.23, "PBEsol": 1.1}, "principal_values_in_HSE06_MHz": [7.53, 4.29, 3.54], "axis_of_b_in_HSE06": "0.51 0.28 0.81", "quadrupole_coupling_eQVzz/h_MHz": {"HSE06": 0.51, "DD-PBE0": 0.51, "r²SCAN": 0.52, "PBEsol": 0.5}, "η_in_HSE06": 0.8}], "agreement_between_methods": {"about": "Each is against HSE06. The overlap is 1 − Σ|s − s′|/Σ(|s| + |s′|) over all atoms, and is 1 where their spins are the same. The counts and the mean are over the shells above that have a principal value of 5 MHz or more in HSE06, and the mean is of the changes' sizes, in the principal value whose axis lies nearest to that of HSE06's largest. DD-PBE0 has nearly HSE06's share of exact exchange in this host, so their agreement is little test.", "DD-PBE0": {"overlap_of_the_atoms'_spins": 1.0, "shells_with_the_same_sign_of_a": "8 of 8", "same_strongest_shell": true, "mean_change_in_the_largest_principal_value_percent": 1}, "r²SCAN": {"overlap_of_the_atoms'_spins": 0.98, "shells_with_the_same_sign_of_a": "8 of 8", "same_strongest_shell": true, "mean_change_in_the_largest_principal_value_percent": 10}, "PBEsol": {"overlap_of_the_atoms'_spins": 0.9, "shells_with_the_same_sign_of_a": "8 of 8", "same_strongest_shell": true, "mean_change_in_the_largest_principal_value_percent": 16}}, "host_crystal": {"space_group": "F-43m", "primitive_cell_Å": ["1.8049 -1.8049 0.0000", "-1.8049 0.0000 -1.8049", "1.8049 1.8049 0.0000"], "supercell_matrix": [[-3, 0, 3], [-3, 0, -3], [-3, -6, -3]], "nearest_image_Å": 10.8}, "run_times": ["a rough start in PBEsol or PBEsol+U, an HSE06 relaxation, and the couplings in HSE06 and then in the three other methods, in VASP (216 atoms): 1,462 s on 16 vCPUs (Intel Xeon)."]}